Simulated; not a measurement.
{"formula": "K3SnIrCl8", "space_group": "Pmn2_1", "property": "Mössbauer parameters", "of": {"nucleus": "193Ir"}, "method": {"name": "r²SCAN+rVV10", "program": "dft", "known_error": "These runs use's own PAW data, which differ from the ground state's."}, "notes": ["Spin–orbit coupling is left out, which can move the gradients at and beside Sn and Ir. In our tests it moved some heavy elements' by next to nothing, and Bi's in Bi₂Se₃ by over half.", "The remaining notes are on the crystal's structure and ground state.", "In our tests on compounds of Rh, Ir, Pd, Pt or Au with oxygen or a halogen, the gap in r²SCAN+rVV10 was typically 30 to 50% narrower than HSE06's, which may itself be too wide.", "With spin–orbit coupling a gap in r²SCAN+rVV10 is usually too narrow, so it needn't be nearer the real one than the gap without."], "structure": {"cell": {"a": 9.325, "b": 9.516, "c": 7.742}, "sites": [["K", "2a", 0, 0.1374, 0], ["K", "4b", 0.2401, 0.6247, 0.0766], ["Sn", "2a", 0, 0.9096, 0.4858], ["Ir", "2a", 0, 0.6919, 0.6665], ["Cl", "2a", 0, 0.1528, 0.5735], ["Cl", "2a", 0, 0.4709, 0.8307], ["Cl", "2a", 0, 0.5635, 0.4018], ["Cl", "2a", 0, 0.8158, 0.9288], ["Cl", "4b", 0.1946, 0.9352, 0.2868], ["Cl", "4b", 0.2539, 0.6889, 0.672]], "relaxed_in": "r²SCAN+rVV10", "starting_structure": "a calculated one from the Materials Project"}, "values": {"sites": {"Ir": {"isomer_shift_mm_per_s": -1.7, "quadrupole_splitting_mm_per_s": -0.25, "Vzz_1e21_V_per_m2": -1.51, "asymmetry": 0.67, "Vzz_axis": "towards a neighbouring Cl"}}}, "ground_state": {"method": "r²SCAN+rVV10", "program": "dft", "energy_above_hull_meV_per_atom": 45, "magnetic_order": "none"}, "notes_on_the_results": {"notes": ["The parameters are for atoms at rest. Velocities are for the γ ray of 73 keV. The splitting has the sign of eQVzz, for the ground level's tabulated quadrupole moment Q of +751 mb (Stone, IAEA, INDC(NDS)-0833, 2021).", "By Löwdin's projections in the DFT code, Ir's d orbitals hold 7.76 electrons, and dxy + dx²−y² − (dxz + dyz)/2 − dz² is +0.05, with z along the axis of Vzz. These counts move charge from anions to cations, so they compare only between sites with like neighbours, and to about 0.03 electron. A positive imbalance makes Vzz more positive, but uneven p orbitals, which aren't counted, often outweigh it.", "The isomer shift is against Ir metal, from the density at the nucleus by a straight line that is fitted to the measured shifts of 7 sites. So few sites make the known error itself unsure, and five of them are complex ions, which we calculated in salts of our own choice."]}, "run_times": {"this_property": ["r²SCAN+rVV10 single point with electric field gradients (26 atoms, 54 k-points): 38 s on 4 vCPUs (Intel Xeon).", "r²SCAN+rVV10 single point (26 atoms, 54 k-points): 31 s on 16 vCPUs (AMD EPYC).", "Together these used 11 vCPU-minutes."]}}